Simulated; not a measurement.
{"formula": "RuRhAl2", "space_group": "P4/mmm", "property": "orbital make-up of the electronic states", "method": {"name": "r²SCAN, with Löwdin's projections of the states", "program": "our DFT code", "known_error": "In our tests on 61 crystals, our DFT code and VASP agreed within 0.05 eV on a centre and 1 point on a share nine times in ten, but another choice of orbitals often changes a share by 10 to 60% of itself, and typically moves a centre by 0.1 eV, or by 0.3 for an early metal's d and 0.7 for a metal's p."}, "notes": ["Our DFT code projects the states on free atoms' orbitals, made orthogonal by Löwdin's method, and our own script averages over energy, so counts and shares are approximate.", "A shell's centre is the mean energy of the middle 80% of its filled states, over all its element's atoms, and its marks are the means around their 10% and 90% points. Its count includes its share of the bonds, so a formally empty shell has one too.", "Energies are from the Fermi level, and states are counted down to −12 eV, or −17 for Al 3p. A shell may have gaps between its marks, so its centre is a mean and needn't be a level. Weight in a distant band can pull a mark far out, and the centre too.", "Densities of states are of both spins, and are converged to about 5%, except beside narrow peaks and in dips. Those at the Fermi level are averaged over about 0.1 eV, so beside a steep edge they take in its tail.", "The rest of the states lies in shells that aren't named, such as most elements' outer s, or in no orbital, as between the atoms. Most metals' empty p shells aren't projected on, so their neighbours' counts and shares take in part of that weight."], "values": {"filled_shells": {"Ru 4d": {"electrons_per_atom": 7.7, "centre_eV": -2.04, "lower_mark_eV": -4.9, "upper_mark_eV": -0.5}, "Rh 4d": {"electrons_per_atom": 8.5, "centre_eV": -2.82, "lower_mark_eV": -5.2, "upper_mark_eV": -1.0}, "Al 3p": {"electrons_per_atom": 2.0, "centre_eV": -3.88, "lower_mark_eV": -7.2, "upper_mark_eV": -1.1}}, "states_at_the_fermi_level_per_eV_per_atom": 0.29, "mean_states_per_eV_per_atom_in_ranges_from_the_fermi_level": {"−1.5 to 0 eV": 0.99, "−0.3 to 0 eV": 0.59, "0 to 0.3 eV": 0.24, "0 to 1.5 eV": 0.17}, "shares_at_the_fermi_level_percent": {"Ru 4d": 47, "Rh 4d": 24, "Al 3p": 21, "the rest": 8}, "states_at_the_fermi_level_per_eV_per_atom_of_its_element": {"Ru 4d": 0.55, "Rh 4d": 0.28, "Al 3p": 0.12}}, "structure": {"cell": {"a": 4.202, "c": 2.989}, "sites": [["Ru", "1a", 0, 0, 0], ["Rh", "1c", 0.5, 0.5, 0], ["Al", "2e", 0, 0.5, 0.5]], "relaxed_in": "r²SCAN", "starting_structure": "a calculated one from the Open Quantum Materials Database"}, "ground_state": {"method": "r²SCAN", "program": "our DFT code", "energy_above_hull_meV_per_atom": 8, "magnetic_order": "none"}, "notes_on_the_results": {"notes": ["Within 1.5 eV of the Fermi level the density of states, per eV and atom and averaged over about 0.1 eV, is highest (1.51) at −1.40 eV. It stays above half of that from −2.58 to −0.23 eV, which reaches beyond those 1.5 eV. Within 1.5 eV of the Fermi level it is lowest (0.13) at +1.05 eV.", "The remaining notes are on the crystal's structure and ground state.", "The crystal lies 8 meV per atom above another structure of this formula, one from the Materials Project in space group Fm-3m."]}, "run_times": {"this_property": ["Our DFT code, r²SCAN single point with density of states (4 atoms, 972 k-points, 5,632-point k-mesh for the density of states): 17 s on 4 vCPUs (AMD EPYC)."]}}